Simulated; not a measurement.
{"formula": "CsFe3(SeO3)2F6", "space_group": "P-3m1", "property": "magnetic ground state among collinear orders", "method": {"name": "r²SCAN+U (U = 2.5 eV on Fe)", "program": "dft", "known_error": "On oxides and halides with a U in our tests, it told rightly whether a magnet has a net moment or is an antiferromagnet in 158 of 184, missed measured ordered moments by 0.3 μB on average, and gave an order to 10 of 11 that really have none. Its competing phases and elements may have used one too. Put on one zero, their energies agreed within 0.13 meV per atom in nine of ten, but about one magnetic run in fifty ended in another state."}, "notes": ["The moments are spins alone, and a site's is that within a sphere whose radius is about 0.4 of its atom's shortest bond.", "A label such as Fe1 counts that element's sites, in the structure's order.", "In our tests on oxides, the gap in r²SCAN with a U missed measured ones by 0.5 eV on average, and was about as often too wide as too narrow."], "caution": "Some of these results are doubtful; see the notes after them.", "values": {"magnetic_order": "ferrimagnetic", "kind_of_order_is_decided_in_this_method": false, "net_moment_μB_per_formula_unit": 5.0, "magnetisation_T": 0.21, "site_moments_μB": {"Fe1": -4.07, "Fe2": 4.02, "O": 0.12}, "list_of_orders": [{"order": "spins opposed in all of the Fe1–Fe2 pairs at 3.96 Å and all of the Fe2–Fe2 pairs at 6.66 Å", "energy_meV_per_magnetic_atom": -96}, {"order": "the ground state's order (spins opposed in all of the Fe1–Fe2 pairs at 3.96 Å and none of the Fe2–Fe2 pairs at 6.66 Å)", "energy_meV_per_magnetic_atom": -96}, {"order": "spins opposed in 2/3 of the Fe1–Fe2 pairs at 3.96 Å and 1/3 of the Fe2–Fe2 pairs at 6.66 Å", "energy_meV_per_magnetic_atom": -74}, {"order": "parallel spins", "energy_meV_per_magnetic_atom": 0}]}, "structure": {"cell": {"a": 5.48, "c": 10.598}, "sites": [["Cs", "1a", 0, 0, 0], ["Fe", "1b", 0, 0, 0.5], ["Fe", "2d", "1/3", "2/3", 0.2775], ["Se", "2d", "1/3", "2/3", 0.7436], ["O", "6i", 0.4917, 0.5083, 0.8202], ["F", "6i", 0.1667, 0.8333, 0.3947]], "relaxed_in": "r²SCAN+U (U = 2.5 eV on Fe)", "starting_structure": "a calculated one from the Open Quantum Materials Database"}, "ground_state": {"method": "r²SCAN+U", "program": "dft", "energy_above_hull_meV_per_atom": 0}, "notes_on_the_results": {"notes": ["By their coarse meshes of k-points, the list's energies can be several meV off.", "The magnetic order is undecided, since the lowest states are too close to rank with confidence. One of them has opposed spins and no net moment, and the values are for another. Spins are opposed in all of the Fe1–Fe2 pairs at 3.95 Å and in none of the Fe1–Fe1 pairs at 5.48 Å. The pairs that F bridges at over 140° are Fe–F–Fe at 3.95 Å (177°), all opposed.", "This is the lowest state found from 11 collinear starts. The list's distances and energies, per Fe, are from rougher runs with fewer k-points, on the structure relaxed from parallel spins. With the two compared states relaxed and with the full k-points, this state lies 97 meV per Fe below parallel spins. The list leaves out further states, from −74 up."]}}